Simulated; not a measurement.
{"formula": "C4H12Cl4Se2Te", "space_group": "P2_1/c", "property": "orbital make-up of the electronic states", "method": {"name": "r²SCAN+rVV10, with Löwdin's projections of the states", "program": "our DFT code", "known_error": "In our tests on 61 crystals, our DFT code and VASP agreed within 0.05 eV on a centre and 1 point on a share nine times in ten, but another choice of orbitals often changes a share by 10 to 60% of itself, and typically moves a centre by 0.1 eV, or by 0.3 for an early metal's d and 0.7 for a metal's p."}, "notes": ["Our DFT code projects the states on free atoms' orbitals, made orthogonal by Löwdin's method, and our own script averages over energy, so counts and shares are approximate.", "A shell's centre is the mean energy of the middle 80% of its filled states, over all its element's atoms, and its marks are the means around their 10% and 90% points. Its count includes its share of the bonds, so a formally empty shell has one too.", "Energies are from the valence-band top, and states are counted down to −12 eV, or −17 for C 2p, Te 5s, Te 5p, Se 4p and Cl 3p. A shell may have gaps between its marks, so its centre is a mean and needn't be a level. Weight in a distant band can pull a mark far out, and the centre too.", "The shares of the highest filled and the lowest empty state are means over any states that are degenerate with them. Those within 0.3 eV can differ, since a flatter band nearby can outweigh that state.", "The rest of the states lies in shells that aren't named, such as most elements' outer s, or in no orbital, as between the atoms.", "These states are calculated without spin–orbit coupling, which would split Se 4p and Te 5p.", "The remaining notes are on the crystal's structure and ground state.", "With spin–orbit coupling a gap in r²SCAN+rVV10 is usually too narrow, so it needn't be nearer the real one than the gap without."], "caution": "The crystal's structure or ground state is in some doubt; see the notes after the results.", "structure": {"cell": {"a": 6.375, "b": 13.092, "c": 8.559, "beta": 115.63}, "sites": [["C", "4e", 0.1262, 0.231, 0.635], ["C", "4e", 0.4712, 0.1287, 0.372], ["H", "4e", 0.0092, 0.2356, 0.1834], ["H", "4e", 0.0289, 0.2024, 0.5039], ["H", "4e", 0.2327, 0.1705, 0.7191], ["H", "4e", 0.33, 0.1108, 0.4066], ["H", "4e", 0.4163, 0.5631, 0.1095], ["H", "4e", 0.4293, 0.6948, 0.0574], ["Te", "2a", 0, 0, 0], ["Se", "4e", 0.3392, 0.1644, 0.1276], ["Cl", "4e", 0.1167, 0.536, 0.2575], ["Cl", "4e", 0.2989, 0.6266, 0.6931]], "relaxed_in": "r²SCAN+rVV10", "starting_structure": "a measured one from the Crystallography Open Database"}, "values": {"filled_shells": {"C 2p": {"electrons_per_atom": 3.4, "centre_eV": -5.3, "lower_mark_eV": null, "upper_mark_eV": -3.5}, "H 1s": {"electrons_per_atom": 0.6, "centre_eV": -5.63, "lower_mark_eV": -9.3, "upper_mark_eV": -3.5}, "Te 5s": {"electrons_per_atom": 2.0, "centre_eV": -11.02, "lower_mark_eV": -16.1, "upper_mark_eV": -1.2}, "Te 5p": {"electrons_per_atom": 2.8, "centre_eV": null, "lower_mark_eV": null, "upper_mark_eV": -3.5}, "Se 4p": {"electrons_per_atom": 3.8, "centre_eV": null, "lower_mark_eV": null, "upper_mark_eV": -0.7}, "Cl 3p": {"electrons_per_atom": 5.5, "centre_eV": -2.42, "lower_mark_eV": -4.7, "upper_mark_eV": -1.6}}, "shares_within_0.3_eV_of_the_valence_band_top_percent": {"Se 4p": 52, "Cl 3p": 29, "Te 5s": 12, "H 1s": 5, "C 2p": 2, "Te 5p": 1, "the rest": 1}, "shares_within_0.3_eV_of_the_conduction_band_bottom_percent": {"Te 5p": 44, "Se 4p": 40, "Cl 3p": 8, "H 1s": 2, "C 2p": 1, "the rest": 5}, "shares_of_the_highest_filled_state_percent": {"Se 4p": 53, "Cl 3p": 28, "Te 5s": 12, "H 1s": 4, "C 2p": 1, "the rest": 1}, "shares_of_the_lowest_empty_state_percent": {"Te 5p": 47, "Se 4p": 35, "Cl 3p": 10, "H 1s": 2, "C 2p": 1, "the rest": 5}}, "ground_state": {"method": "r²SCAN+rVV10", "program": "our DFT code", "energy_above_hull_meV_per_atom": 27, "magnetic_order": "none"}, "notes_on_the_results": {"notes": ["Part of Te 5p lies far down, among the s bands, which pull its lower mark down to −13.3 eV, and can pull its centre too, which comes out at −5.54 eV, so neither is given as a value.", "Part of Se 4p lies far down, among the s bands, which pull its lower mark down to −8.5 eV, and can pull its centre too, which comes out at −3.50 eV, so neither is given as a value.", "Part of C 2p lies far down, among the s bands, which pull its lower mark down to −7.4 eV, so that isn't given as a value.", "The remaining notes are on the crystal's structure and ground state.", "In our tests on crystals of molecules, so narrow a gap in r²SCAN+rVV10 was typically 25 to 40% narrower than HSE06's, which may itself be too narrow."]}, "run_times": {"this_property": ["Our DFT code, r²SCAN+rVV10 single point with density of states (46 atoms, 48 k-points, 315-point k-mesh for the density of states): 64 s on 16 vCPUs (AMD EPYC)."]}}